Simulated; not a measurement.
{"formula": "Ca2P2Se6", "space_group": "P2_1/c", "property": "surface energy and band edges", "of": {"face": "(1 0 0)", "termination": "Se, with Se at 0.65 Å and Ca at 0.99 Å beneath it as cut"}, "method": {"name": "r²SCAN on a slab, with HSE06 for the band edges that are marked so", "program": "dft", "known_error": "In our tests on ten faces, ionisation energies were on average 0.4 eV off in HSE06 and 0.8 in r²SCAN, and up to 1.1 and 1.7 too low (MgO), and seven faces' affinities 0.3 and 0.4 eV off on average, and up to 0.9 and 1.2; the surface energy is untested."}, "notes": ["The band edges are the crystal's own, and leave out the face's states in the gap.", "The cut breaks 9.0 Ca–Se (3.01 to 3.35 Å) bonds per nm², for the two new faces together.", "The slab is bare and stoichiometric. A learned potential (PET-OMat) chose its cut and starting positions, from which r²SCAN relaxed it, with its middle held. A reconstruction may have been missed.", "The remaining notes are on the crystal's structure and ground state.", "The gap in r²SCAN is typically 20 to 30% too narrow, by our tests."], "caution": "The crystal's structure or ground state is in some doubt; see the notes after the results.", "values": {"surface_energy_J_per_m2": 0.25, "ionisation_energy_eV": 5.92, "electron_affinity_eV": 3.31, "ionisation_energy_hse06_eV": 6.25, "electron_affinity_hse06_eV": 3.06, "gap_at_face_eV": 2.5, "filled_surface_states_above_valence_top_eV": 0.11, "tensile_surface_stress_averaged_over_directions_N_per_m": 0.0, "outer_atoms_move_out_from_slab_middle_A": {"Se": -0.13}}, "structure": {"cell": {"a": 6.897, "b": 7.575, "c": 11.697, "beta": 124.04}, "sites": [["Ca", "4e", 0.2145, 0.1154, 0.2529], ["P", "4e", 0.1289, 0.6064, 0.0636], ["Se", "4e", 0.0947, 0.1898, 0.9352], ["Se", "4e", 0.2737, 0.7011, 0.9493], ["Se", "4e", 0.3877, 0.0127, 0.7631]], "relaxed_in": "r²SCAN", "starting_structure": "a measured one from the Crystallography Open Database", "slab": {"atoms": 60, "thickness_A": 17.1, "surface_cell": {"a": 7.57, "b": 11.7, "gamma": 90.0}}}, "ground_state": {"method": "r²SCAN", "program": "dft", "energy_above_hull_meV_per_atom": 0, "magnetic_order": "none"}, "notes_on_the_results": {"notes": ["The remaining notes are on the crystal's structure and ground state.", "Learned potentials relaxed some other structures of this formula and put them higher, and DFT didn't calculate them, so one may still be lower."]}, "run_times": {"this_property": ["The learned potential PET-OMat, first guess at the structure, which DFT may not use (20 atoms): 10 s on 4 vCPUs (Intel Xeon).", "The learned potential PET-OMat, screening and relaxations of candidate slabs, 3 runs (at most 128 atoms): from 59 s (1 face) to 6.1 min (14 faces) on 16 vCPUs (AMD EPYC), summing to 8.2 min.", "r²SCAN relaxation in a fixed cell, 3 runs (40 atoms, 6 k-points, cell with vacuum): from 61 s (4 steps) to 2.0 min (6 steps) on 4 vCPUs, summing to 4.4 min.", "r²SCAN relaxation in a fixed cell, 3 runs (60 atoms, 6 k-points, cell with vacuum): from 45 s (7 steps) to 73 s (6 steps) on 16 vCPUs, summing to 2.9 min.", "r²SCAN single point, 9 runs: from 13 s (20 atoms, 30 k-points) to 71 s (40 atoms, 9 k-points, cell with vacuum) on 4 vCPUs, summing to 6.0 min.", "r²SCAN single point, 3 runs (60 atoms, cell with vacuum): from 36 s (6 k-points) to 67 s (9 k-points) on 16 vCPUs (Intel Xeon), summing to 2.4 min.", "r²SCAN single point with band energies, 3 runs (60 atoms, cell with vacuum): from 90 s (6 k-points, bands at 17 k-points) to 3.9 min (9 k-points, bands at 17 k-points) on 16 vCPUs (Intel Xeon), summing to 7.2 min.", "r²SCAN single point with band energies, 2 runs (20 atoms, bands at 1 k-point): 14 s (18 k-points) and 17 s (24 k-points) on 4 vCPUs (Intel Xeon).", "HSE06 single point with band energies (20 atoms, 24 k-points, bands at 5 k-points): 33 s on 32 vCPUs (AMD EPYC).", "HSE06 single point, 3 runs (40 atoms, cell with vacuum): from 51 s (2 k-points) to 99 s (4 k-points) on 16 vCPUs (Intel Xeon), summing to 4.1 min.", "Together these used 7.6 vCPU-hours.", "These runs were for 3 cuts of its faces together."]}}